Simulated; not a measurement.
{"formula": "NaMgH3", "space_group": "Pnma", "property": "vacancy", "of": {"defect": "Mg vacancy", "charge": 0}, "method": {"name": "r²SCAN supercell, relaxed in a fixed cell", "program": "dft", "known_error": "In 25 pure metals the vacancy's energy was 0.3 eV from the measured one on average and up to 1.1 eV off, and five vacancies other than O's in compounds with a gap were 0.2 to 1.1 eV too low; no alloy or metallic compound was checked, and of magnetic compounds only two oxides, whose O vacancies were 0.3 and 0.9 eV too high."}, "notes": ["It is in a supercell of 80 atoms that repeats every 10.7 Å.", "In the compound the chemical potential of Mg is at most its element's, and wherever it is lower, the vacancy costs less by as much.", "Only the neutral defect was calculated, though in a crystal with a gap a charged one may cost less.", "The remaining notes are on the crystal's structure and ground state.", "The gap in r²SCAN is typically 20 to 30% too narrow, by our tests."], "caution": "Some of these results are doubtful; see the notes after them.", "values": {"formation_energy_with_its_atom_put_in_its_element_eV": 2.84, "element_as": "hcp Mg (space group P6_3/mmc)", "change_of_net_moment_muB": 0.0}, "structure": {"cell": {"a": 5.415, "b": 7.604, "c": 5.333}, "sites": [["Na", "4c", 0.0317, 0.25, 0.5061], ["Mg", "4a", 0, 0, 0], ["H", "4c", -0.0245, 0.25, 0.08], ["H", "8d", 0.2075, 0.5418, 0.2938]], "relaxed_in": "r²SCAN", "starting_structure": "a measured one from the Crystallography Open Database"}, "ground_state": {"method": "r²SCAN", "program": "dft", "energy_above_hull_meV_per_atom": 0, "magnetic_order": "none"}, "notes_on_the_results": {"notes": ["With no atom moved, it would take 6.94 eV in a run without spin, and perhaps far less with spin.", "Relaxing moves the nearest atoms: 6 H by between 0.67 Å inwards and 0.18 Å outwards. That counts only the distance from the site, and the whole move is up to 2.49 Å. The distances that shorten by 0.4 Å or more, to under 3.6 Å, are 1 Na–Na from 3.76 to 3.35 Å, 1 H–H from 2.73 to 0.75 Å, 1 H–Na from 3.08 to 2.34 Å, 1 H–Na from 3.05 to 2.63 Å, 1 H–Mg from 4.45 to 2.35 Å, 1 H–Na from 4.92 to 2.99 Å and 10 more, which may include new bonds.", "The crystal's gap in r²SCAN is 4.14 eV, and the vacancy leaves 2.0 empty states in it, about 3.8 eV above the valence band.", "A learned potential (PET-OMat) gave DFT its first guess. It also pushed the atoms around this vacancy to look for other minima, and the lowest that it reached in that way led DFT to a higher form. Four further starting structures for DFT had a new bond between two of the vacancy's anions. One of those gave the lowest form. Also relaxed: the same site from a pushed guess, 0.03 eV higher (its largest move is H's 2.32 Å and its shortest new contact is H–H at 0.77 Å); the same site from a starting structure with bonded anions, 0.07 eV higher (its largest move is H's 2.06 Å and its shortest new contact is H–H at 0.76 Å); the same site from the undistorted crystal, 3.50 eV higher (its largest move is H's 0.25 Å and its shortest new contact is H–Na at 2.83 Å)."]}, "run_times": {"this_property": ["The learned potential PET-OMat, relaxations of a supercell with a vacancy (79 atoms, 1 defect position): 90 s on 16 vCPUs (AMD EPYC).", "r²SCAN relaxation in a fixed cell, 8 runs (8 k-points): from 15 s (79 atoms, 6 steps) to 42 s (79 atoms, 13 steps) on 16 vCPUs (AMD EPYC), summing to 3.8 min.", "r²SCAN single point, 18 runs (79 atoms): from 7 s (8 k-points) to 33 s (8 k-points, spin-polarised) on 16 vCPUs (AMD EPYC), summing to 7.2 min.", "r²SCAN single point, 2 runs (20 atoms): 5 s (32 k-points) and 9 s (64 k-points) on 4 vCPUs (AMD EPYC).", "Together these used 3.3 vCPU-hours.", "Its runs, timed or not, include those on the perfect crystal, but not any shared ones behind its element's energy."]}}